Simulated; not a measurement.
{"formula": "Mn3Te2Se4", "space_group": "P3m1", "property": "magnetocrystalline anisotropy and orbital moments", "method": {"name": "r²SCAN with spin–orbit coupling, in the projected form, by second variation, summed by tetrahedra", "program": "dft", "known_error": "On 20 ferromagnetic metals in our tests, given their measured structures and orders, it had the measured easy direction for 16 and the anisotropy constant within a factor of two for 10, but another order can reverse its sign. r²SCAN has no unique form for spins that can tilt. On 60 random magnets with small cells, in the DFT code but with smearing, older PAW data and coarser k-meshes, the spin–orbit part in its multicollinear form, which we trust less, differed from the projected form's by a median of 21%, and had the other sign for 6. In the projected form, second variation came within 10% of self-consistent runs for 56 of the 58 of those that had both."}, "notes": ["These values belong to the calculated collinear order, which may well not be the real one, and another order would have others.", "The anisotropy field is 2K/M, the magnetic hardness is √(K/μ₀M²), and the bound on the energy product is for a coercivity as large as that field.", "The anisotropy is for 0 K, and includes the dipolar energy. We haven't tested the orbital moments against measurements.", "An element's sites are numbered as they come in the structure.", "The remaining notes are on the crystal's structure and ground state.", "Without a U, r²SCAN+rVV10 can turn an insulating sulfide or selenide with moments into a metal, as r²SCAN did GaV₄S₈ in our tests, though most such metals had no gap in HSE06 either.", "r²SCAN+rVV10 can give a metal moments that are too large, or that the real one lacks, and can choose the wrong order.", "r²SCAN's large moments on Mn made several metals' volumes over 5% too large in our tests."], "caution": "The crystal's structure or ground state is in some doubt; see the notes after the results.", "values": {"anisotropy_constant_MJ_per_m3": 2.54, "anisotropy_energy_meV_per_magnetic_atom": 1.1, "easy_axis": "c", "direction_is_clear_of_the_k_point_error": true, "anisotropy_field_T": 12, "magnetic_hardness_parameter": 3.38, "bound_on_the_energy_product_kJ_per_m3": 56, "spin_magnetisation_T": 0.53, "orbital_moments_μB": {"spins along c": {"Mn1": 0.045, "Mn2": 0.027, "Mn3": 0.045, "Te1": 0.03, "Te2": 0.029, "Se1": 0.013, "Se2": 0.017, "Se3": 0.013, "Se4": 0.02}, "spins along a": {"Mn1": 0.041, "Mn2": 0.025, "Mn3": 0.042, "Te1": 0.036, "Te2": 0.035, "Se1": 0.017, "Se2": 0.013, "Se3": 0.015, "Se4": 0.014}}}, "structure": {"cell": {"a": 3.674, "c": 17.384}, "sites": [["Mn", "1a", 0, 0, 0], ["Mn", "1a", 0, 0, 0.3121], ["Mn", "1a", 0, 0, 0.6579], ["Te", "1b", "1/3", "2/3", 0.5626], ["Te", "1b", "1/3", "2/3", 0.9049], ["Se", "1b", "1/3", "2/3", 0.2346], ["Se", "1c", "2/3", "1/3", 0.0752], ["Se", "1c", "2/3", "1/3", 0.3899], ["Se", "1c", "2/3", "1/3", 0.7336]], "relaxed_in": "r²SCAN+rVV10", "starting_structure": "a calculated one, made by putting other elements into a structure from the Materials Project or the Crystallography Open Database and relaxing it with the learned potential PET-OMat"}, "ground_state": {"method": "r²SCAN+rVV10", "program": "dft", "energy_above_hull_meV_per_atom": 58, "magnetic_order": "ferromagnetic"}, "notes_on_the_results": {"notes": ["Spin–orbit coupling is added to the collinear state by second variation. In r²SCAN the spin moments within atomic spheres are Mn1 3.42, Mn2 3.47, Mn3 3.44, Te1 −0.23, Te2 −0.23, Se1 −0.21, Se2 −0.15, Se3 −0.19, Se4 −0.13 μB.", "The easy axis is c. Spins at right angles to it, along a, cost 1.07 meV per magnetic atom more, so K = 2.54 MJ/m³, to within about 0.09 from the k-points and how they are summed.", "In meV per magnetic atom, the energy along a less that along c is made of +1.10 from spin–orbit coupling in second variation with smearing, +0.02 from removing the smearing and −0.05 from the dipolar fields between the atoms (without a sample's shape). Half the change in each element's spin–orbit energy is Mn +0.02, Te +0.61, Se +0.40. That splits what two elements cause together equally between them, and would add up to the first part if second order were exact.", "Orbital moments are means over a site's atoms, projected on orthogonalised (Löwdin) atomic orbitals, in second variation, and positive where parallel to the atom's spin.", "The dipolar part is summed over the spin density of the run without spin–orbit coupling. It leaves out each atom's field on itself, taking an atom to be all the points that lie nearest to it.", "In its projected form, r²SCAN sees the spin density only along the direction that is being tested, so a tilt of the spins away from that direction has no exchange field.", "The finest k-mesh has 6,075 points. The directions' energies are summed on it by tetrahedra, which have no smearing but converge more slowly with the k-mesh. The density, the spin and orbital moments and the elements' shares have a Gaussian smearing of 0.1 eV. The PAW data and the cutoff, of 528 eV, are the defaults of the DFT code.", "The remaining notes are on the crystal's structure and ground state.", "The crystal's relaxation moved far from the starting structure."]}, "run_times": {"this_property": ["r²SCAN single point (9 atoms, 225 k-points, spin-polarised): 44 s on 4 vCPUs (Intel Xeon).", "NumPy and SciPy, dipolar sum over the spin density: 10 s on 4 vCPUs (Intel Xeon).", "r²SCAN single point with force-theorem magnetic anisotropy, continued from the converged state, 2 runs (9 atoms, 225 k-points, spin-polarised): 5.5 min (1,800-point k-mesh for the non-self-consistent bands) and 13 min (6,075-point k-mesh for the non-self-consistent bands) on 4 vCPUs (Intel Xeon).", "Together these used 79 vCPU-minutes."]}}